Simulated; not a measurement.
{"formula": "AuGeF6", "space_group": "P-1", "property": "magnetic ordering temperature, exchange couplings and magnons", "method": {"name": "r²SCAN+rVV10 fit to collinear orders' energies, with a classical Monte Carlo", "program": "The DFT code and UppASD 6.0.2", "known_error": "On insulators in our tests, it came within a quarter of the measured ordering temperature for 8 of 17, and was mostly too high."}, "notes": ["The couplings are from the energies of collinear orders, with the relaxed crystal held. 20 runs were made, in cells of up to 32 atoms. The k-meshes have 24 to 60 points.", "The magnons are from linear spin-wave theory without anisotropy.", "The Curie–Weiss temperature is much rougher than an ordering temperature, and can have the wrong sign where couplings compete.", "A coupling's neighbours are the number of such pairs that an atom of its first site has, on average.", "With the same couplings, quantum spins S would have mean-field and Curie–Weiss temperatures (S + 1)/S times as large as these classical ones.", "The values leave out spin–orbit coupling.", "The remaining notes are on the crystal's structure and ground state.", "Without a U, the gap in r²SCAN+rVV10 of a compound with moments on an open d shell can be several times too narrow.", "With spin–orbit coupling a gap in r²SCAN+rVV10 is usually too narrow, so it needn't be nearer the real one than the gap without.", "r²SCAN+rVV10 can choose the wrong magnetic order, or give one to a crystal that really has none."], "structure": {"cell": {"a": 4.89, "b": 5.039, "c": 5.246, "alpha": 112.45, "beta": 91.29, "gamma": 117.49}, "sites": [["Au", "1a", 0, 0, 0], ["Ge", "1f", 0.5, 0, 0.5], ["F", "2i", 0.1396, 0.6318, 0.3044], ["F", "2i", 0.2952, 0.1719, 0.7411], ["F", "2i", 0.4416, 0.181, 0.2735]], "relaxed_in": "r²SCAN+rVV10", "starting_structure": "a calculated one from the Alexandria database"}, "values": {"neel_temperature_K": 3.6, "mean_field_temperature_K": 6.4, "curie_weiss_temperature_K": -4.1, "model_keeps_the_order": true, "magnon_bandwidth_meV": 3.7, "fastest_magnon_speed_km_per_s": 2.2, "slowest_magnon_speed_km_per_s": 0.64, "mean_spins_with_what_they_induce_μB": {"Au": 1.0}, "chief_couplings": [{"pair": "Au–Au", "distance_Å": 4.89, "neighbours": 2, "spins": "parallel", "J_meV": 0.07}, {"pair": "Au–Au", "distance_Å": 5.04, "neighbours": 2, "spins": "opposed", "J_meV": -0.05}, {"pair": "Au–Au", "distance_Å": 5.15, "neighbours": 2, "spins": "opposed", "J_meV": 0.01}, {"pair": "Au–Au", "distance_Å": 5.25, "neighbours": 2, "spins": "opposed", "J_meV": -0.65}, {"pair": "Au–Au", "distance_Å": 5.72, "neighbours": 4, "spins": "parallel", "J_meV": 0.04}, {"pair": "Au–Au", "distance_Å": 7.09, "neighbours": 2, "spins": "opposed", "J_meV": 0.01}]}, "ground_state": {"method": "r²SCAN+rVV10", "program": "dft", "energy_above_hull_meV_per_atom": 0, "magnetic_order": "antiferromagnetic"}, "notes_on_the_results": {"notes": ["They are fitted to E = −Σ J e·e over pairs of unit vectors, so a positive J favours parallel spins. There are 7 couplings, out to 7.1 Å, which take in those of longer bonds. The fit misses the energies by 0.00 meV per spin, where those energies span 1.6 meV per spin.", "All of one atom's couplings add up to: Au +1.65 meV. In such a sum each counts as positive where it favours this order. In the model, parallel spins lie 1.4 meV per spin above this order, with the structure held.", "In the model this order is stable against every small turn, so no spiral, canting or other order lies lower."]}, "run_times": {"this_property": ["r²SCAN+rVV10 single point, 20 runs (spin-polarised): from 6 s (16 atoms, 48 k-points) to 19 s (32 atoms, 30 k-points) on 16 vCPUs (AMD EPYC), summing to 3.4 min.", "UppASD, classical Heisenberg Monte Carlo temperature scan with the model's ground state and spin waves (2 spins and 14 couplings per cell, supercells of some thousands of spins): 19 s on 16 vCPUs (AMD EPYC).", "Together these used 60 vCPU-minutes."]}}